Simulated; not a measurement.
{"formula": "AgTeSe4", "space_group": "P2/c", "property": "relaxed structure and formation energy", "method": {"name": "r²SCAN+rVV10", "program": "dft"}, "notes": ["DFT took every step of the relaxation. No distortion of lower symmetry was looked for, except any that an order of spins or orbitals brings, so the crystal may be unstable against one.", "The values with spin–orbit coupling rest on a further run, with no atom moved. All the others leave it out.", "The hull is built from a list of measured and predicted phases of these elements, in the same method. Most of those were relaxed by a learned potential and then loosely by DFT, which in a few left the potential's cell as it was.", "In our tests the cohesive energies of 22 transition metals missed by 0.4 eV per atom on average, and a compound carries its elements' errors in proportion.", "The states at the Fermi level are averaged over about 0.1 eV.", "A label such as Se1 counts that element's sites, in the structure's order.", "The formation energy is relative to fcc Ag, trigonal Te and trigonal Se.", "Our list of phases has no other structure of this formula, so none was compared."], "caution": "Some of these results are doubtful; see the notes after them.", "values": {"formation_energy_eV_per_atom": 0.068, "energy_above_hull_meV_per_atom": 119, "cohesive_energy_eV_per_atom": 2.68, "band_gap_eV": 0.0, "states_at_fermi_level_per_eV_per_atom": 0.35, "unenhanced_sommerfeld_coefficient_mJ_per_K2_per_mol_of_atoms": 0.82, "density_g_per_cm3": 5.65, "volume_Å3_per_atom": 27.02, "magnetic_order": "none", "formation_energy_with_spin_orbit_eV_per_atom": 0.068, "band_gap_with_spin_orbit_eV": 0.0, "states_at_fermi_level_with_spin_orbit_per_eV_per_atom": 0.36, "dimensions_of_bonding": 3, "is_polar": false, "nearest_neighbours_Å": {"Se–Se": 2.33, "Ag–Se": 2.64, "Te–Se": 2.78}, "neighbours": {"Ag": "6 Se (2 at 2.64, 2 at 2.68 and 2 at 3.41 Å) [2 more Se at 3.77 Å]", "Te": "4 Se (2 at 2.78 and 2 at 2.88 Å)", "Se1": "1 Se at 2.33 Å, 1 Ag at 2.68 Å and 1 Te at 2.88 Å", "Se2": "1 Se at 2.38 Å, 2 Ag at 2.64 and 3.41 Å and 1 Te at 2.78 Å"}, "lowest_mixture_of_other_formulas": [{"formula": "AgSe2", "space_group": "Pa-3", "share_of_atoms": 0.5, "formation_energy_eV_per_atom": -0.088, "structure_is_by_analogy": true}, {"formula": "TeSe2", "space_group": "C2", "share_of_atoms": 0.5, "formation_energy_eV_per_atom": -0.014, "structure_is_from": "the Materials Project"}], "energy_above_that_mixture_meV_per_atom": 119}, "structure": {"cell": {"a": 5.375, "b": 7.66, "c": 8.228, "beta": 106.83}, "sites": [["Ag", "2e", 0, 0.2958, 0.25], ["Te", "2f", 0.5, 0.8135, 0.25], ["Se", "4g", 0.1854, 0.0855, 0.0514], ["Se", "4g", 0.3003, 0.4532, 0.5212]], "relaxed_in": "r²SCAN+rVV10", "before_relaxation": {"source": "a calculated one from the Alexandria database", "space_group": "P2/c", "cell": {"a": 4.913, "b": 8.107, "c": 9.14, "beta": 110.49}, "sites": [["Ag", "2e", 0, 0.2462, 0.25], ["Te", "2f", 0.5, 0.7838, 0.25], ["Se", "4g", 0.222, 0.062, 0.0767], ["Se", "4g", 0.2453, 0.445, 0.4957]]}}, "notes_on_the_results": {"notes": ["Through its 6 Se, Ag shares edges with 2 Ag, and corners with 6 Te. Through its 4 Se, Te shares corners with 6 Ag.", "Started from a learned potential's guess instead, DFT relaxes the crystal into another form, which isn't clearly lower.", "No lower state came from starting with parallel or opposed spins."], "on_the_method": {"known_error": "On compounds with a large volume per atom in our tests, it missed measured formation enthalpies by 0.06 eV per atom and volumes by 1.7% on average. Its competing phases and elements may have used any of our builds. Put on one zero, their energies agreed within 0.13 meV per atom in nine of ten, but about one magnetic run in fifty ended in another state."}}, "run_times": {"relaxation_and_ground_state": ["The learned potential PET-MAD, first guess at the structure, which DFT may not use (12 atoms): 14 s on 4 vCPUs (AMD EPYC).", "r²SCAN+rVV10 single point, 2 runs (12 atoms, 36 k-points, spin-polarised): 26 to 35 s each on 4 vCPUs (AMD EPYC).", "r²SCAN+rVV10 single point, 15 runs: from 7 s (12 atoms, 108 k-points, light settings) to 34 s (24 atoms, 60 k-points, spin-polarised, light settings) on 16 vCPUs (AMD EPYC), summing to 4.5 min.", "r²SCAN+rVV10 relaxation, 4 runs (12 atoms): from 13 s (54 k-points, 6 steps) to 47 s (128 k-points, 11 steps) on 16 vCPUs (AMD EPYC), summing to 1.7 min.", "r²SCAN+rVV10 single point with band energies (12 atoms, 144 k-points, bands at 220 k-points): 20 s on 16 vCPUs (AMD EPYC).", "r²SCAN+rVV10 single point with density of states (12 atoms, 60 k-points, 480-point k-mesh for the density of states): 19 s on 16 vCPUs (AMD EPYC).", "r²SCAN+rVV10+SOC single point with density of states (12 atoms, 60 k-points, 480-point k-mesh for the density of states): 52 s on 16 vCPUs (AMD EPYC).", "Together these used 2.1 vCPU-hours."]}}